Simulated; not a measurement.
{"series": "on several surfaces: a surface X displaces CO from Co(CO)₃(NO)", "what_changes": "the surface", "about": "These values are gathered from the members' own records, and the series may have further members that aren't given here. A pair of members is compared in the methods that have both. The methods disagree on it if two put it in opposite orders, each by more than any stated margin, and it's otherwise too close to tell if one is within that margin. Signs are counted likewise. A percentage is null where the mean size is within the margin. Agreement between methods doesn't show that they're right.", "quantities": [{"quantity": "the barrier from the lowest earlier minimum on the surface to the saddle, in eV", "methods_and_checks": ["Plane-wave PAW DFT on slabs in the DFT code, with no zero-point terms. A learned potential proposed the structures, r²SCAN+rVV10 converged them, and any other method is a single point on those. This sort of step hasn't been checked against measurements. Where 17 of our saddles' energies from the gas were set against experiments, mostly for small molecules on silicon and metals, r²SCAN+rVV10 was off by 0.38 eV on average (70% of their mean size), and too low in 16. On the same structures the error was 0.30 eV (55%) in rev-vdW-DF2, 0.28 eV (51%) in RPBE. RPBE has no dispersion term, so can put a state that dispersion binds, as it does a large adsorbed molecule, far too high. The methods' agreement is therefore also counted without it."], "members": [{"member": "hydroxylated monoclinic HfO₂(-111), with 2.3 terminal OH and 2.3 bridging OH per nm²", "note": "Its own record lists a doubt. ", "r²SCAN+rVV10": 1.02, "HSE06-D3(BJ)": 0.78, "rev-vdW-DF2": 1.0, "RPBE": 1.31, "ωB97M-V": 0.69}, {"member": "hydroxylated α-Al₂O₃(0001), with 15.3 bridging OH per nm²", "r²SCAN+rVV10": 1.43, "HSE06-D3(BJ)": 1.3, "rev-vdW-DF2": 1.35, "RPBE": 1.56, "ωB97M-V": 1.21}, {"member": "α-cristobalite SiO₂(101) with 4.9 single silanols per nm²", "r²SCAN+rVV10": 1.4, "HSE06-D3(BJ)": 1.19, "rev-vdW-DF2": 1.34, "RPBE": 1.44, "ωB97M-V": 1.03}, {"member": "β-Si₃N₄(0001) with 6.0 NH₂ and 6.0 NH per nm²", "note": "Its own record lists a doubt.", "r²SCAN+rVV10": 1.1, "HSE06-D3(BJ)": 1.02, "rev-vdW-DF2": 1.06, "RPBE": 1.31}], "agreement": {"margin": 0.03, "all methods but RPBE": {"on_each_member's_sign": {"agree": 4, "disagree": 0}, "on_each_pair's_order": {"agree": 5, "disagree": 0, "too_close_to_tell": 1}}, "all methods": {"on_each_member's_sign": {"agree": 4, "disagree": 0}, "on_each_pair's_order": {"agree": 4, "disagree": 0, "too_close_to_tell": 2}}, "HSE06-D3(BJ) against r²SCAN+rVV10": {"on_each_member's_sign": {"agree": 4, "disagree": 0}, "on_each_pair's_order": {"agree": 5, "disagree": 0, "too_close_to_tell": 1}, "mean_difference": -0.165, "mean_absolute_difference_as_percent_of_the_mean_size": 13.3, "mean_absolute_difference_in_changes_between_members_as_percent_of_their_mean_size": 36.6}, "rev-vdW-DF2 against r²SCAN+rVV10": {"on_each_member's_sign": {"agree": 4, "disagree": 0}, "on_each_pair's_order": {"agree": 5, "disagree": 0, "too_close_to_tell": 1}, "mean_difference": -0.05, "mean_absolute_difference_as_percent_of_the_mean_size": 4.0, "mean_absolute_difference_in_changes_between_members_as_percent_of_their_mean_size": 13.1}, "ωB97M-V against r²SCAN+rVV10": {"on_each_member's_sign": {"agree": 3, "disagree": 0}, "on_each_pair's_order": {"agree": 2, "disagree": 0, "too_close_to_tell": 1}, "mean_difference": -0.307, "mean_absolute_difference_as_percent_of_the_mean_size": 23.9, "mean_absolute_difference_in_changes_between_members_as_percent_of_their_mean_size": 36.6}, "RPBE against r²SCAN+rVV10": {"on_each_member's_sign": {"agree": 4, "disagree": 0}, "on_each_pair's_order": {"agree": 4, "disagree": 0, "too_close_to_tell": 2}, "mean_difference": 0.168, "mean_absolute_difference_as_percent_of_the_mean_size": 13.5, "mean_absolute_difference_in_changes_between_members_as_percent_of_their_mean_size": 54.2}}}, {"quantity": "the largest rise on the whole way from the reactants to the products, any desorption included, in eV", "methods_and_checks": ["Plane-wave PAW DFT on slabs in the DFT code, with no zero-point terms. A learned potential proposed the structures, r²SCAN+rVV10 converged them, and any other method is a single point on those. This sort of step hasn't been checked against measurements. Where 17 of our saddles' energies from the gas were set against experiments, mostly for small molecules on silicon and metals, r²SCAN+rVV10 was off by 0.38 eV on average (70% of their mean size), and too low in 16. On the same structures the error was 0.30 eV (55%) in rev-vdW-DF2, 0.28 eV (51%) in RPBE. RPBE has no dispersion term, so can put a state that dispersion binds, as it does a large adsorbed molecule, far too high. The methods' agreement is therefore also counted without it."], "members": [{"member": "hydroxylated monoclinic HfO₂(-111), with 2.3 terminal OH and 2.3 bridging OH per nm²", "note": "Its own record lists a doubt. ", "r²SCAN+rVV10": 1.16, "HSE06-D3(BJ)": 0.84, "rev-vdW-DF2": 1.07, "RPBE": 1.8, "ωB97M-V": 0.72}, {"member": "hydroxylated α-Al₂O₃(0001), with 15.3 bridging OH per nm²", "r²SCAN+rVV10": 1.43, "HSE06-D3(BJ)": 1.3, "rev-vdW-DF2": 1.35, "RPBE": 1.9, "ωB97M-V": 1.21}, {"member": "α-cristobalite SiO₂(101) with 4.9 single silanols per nm²", "r²SCAN+rVV10": 1.4, "HSE06-D3(BJ)": 1.19, "rev-vdW-DF2": 1.34, "RPBE": 1.72, "ωB97M-V": 1.03}, {"member": "β-Si₃N₄(0001) with 6.0 NH₂ and 6.0 NH per nm²", "note": "Its own record lists a doubt.", "r²SCAN+rVV10": 1.1, "HSE06-D3(BJ)": 1.02, "rev-vdW-DF2": 1.06, "RPBE": 1.56}], "agreement": {"margin": 0.03, "all methods but RPBE": {"on_each_member's_sign": {"agree": 4, "disagree": 0}, "on_each_pair's_order": {"agree": 4, "disagree": 1, "too_close_to_tell": 1}}, "all methods": {"on_each_member's_sign": {"agree": 4, "disagree": 0}, "on_each_pair's_order": {"agree": 3, "disagree": 2, "too_close_to_tell": 1}}, "HSE06-D3(BJ) against r²SCAN+rVV10": {"on_each_member's_sign": {"agree": 4, "disagree": 0}, "on_each_pair's_order": {"agree": 4, "disagree": 1, "too_close_to_tell": 1}, "mean_difference": -0.185, "mean_absolute_difference_as_percent_of_the_mean_size": 14.5, "mean_absolute_difference_in_changes_between_members_as_percent_of_their_mean_size": 65.0}, "rev-vdW-DF2 against r²SCAN+rVV10": {"on_each_member's_sign": {"agree": 4, "disagree": 0}, "on_each_pair's_order": {"agree": 4, "disagree": 0, "too_close_to_tell": 2}, "mean_difference": -0.0675, "mean_absolute_difference_as_percent_of_the_mean_size": 5.3, "mean_absolute_difference_in_changes_between_members_as_percent_of_their_mean_size": 13.8}, "ωB97M-V against r²SCAN+rVV10": {"on_each_member's_sign": {"agree": 3, "disagree": 0}, "on_each_pair's_order": {"agree": 2, "disagree": 0, "too_close_to_tell": 1}, "mean_difference": -0.343, "mean_absolute_difference_as_percent_of_the_mean_size": 25.8, "mean_absolute_difference_in_changes_between_members_as_percent_of_their_mean_size": 81.5}, "RPBE against r²SCAN+rVV10": {"on_each_member's_sign": {"agree": 4, "disagree": 0}, "on_each_pair's_order": {"agree": 4, "disagree": 1, "too_close_to_tell": 1}, "mean_difference": 0.473, "mean_absolute_difference_as_percent_of_the_mean_size": 37.1, "mean_absolute_difference_in_changes_between_members_as_percent_of_their_mean_size": 78.9}}}, {"quantity": "the saddle's energy from the gas, in eV", "methods_and_checks": ["Plane-wave PAW DFT on slabs in the DFT code, with no zero-point terms. A learned potential proposed the structures, r²SCAN+rVV10 converged them, and any other method is a single point on those. This sort of step hasn't been checked against measurements. Where 17 of our saddles' energies from the gas were set against experiments, mostly for small molecules on silicon and metals, r²SCAN+rVV10 was off by 0.38 eV on average (70% of their mean size), and too low in 16. On the same structures the error was 0.30 eV (55%) in rev-vdW-DF2, 0.28 eV (51%) in RPBE. RPBE has no dispersion term, so can put a state that dispersion binds, as it does a large adsorbed molecule, far too high. The methods' agreement is therefore also counted without it."], "members": [{"member": "hydroxylated monoclinic HfO₂(-111), with 2.3 terminal OH and 2.3 bridging OH per nm²", "note": "Its own record lists a doubt. ", "r²SCAN+rVV10": 0.17, "HSE06-D3(BJ)": 0.0, "rev-vdW-DF2": 0.44, "RPBE": 1.8, "ωB97M-V": -0.13}, {"member": "hydroxylated α-Al₂O₃(0001), with 15.3 bridging OH per nm²", "r²SCAN+rVV10": 0.92, "HSE06-D3(BJ)": 0.74, "rev-vdW-DF2": 0.97, "RPBE": 1.9, "ωB97M-V": 0.69}, {"member": "α-cristobalite SiO₂(101) with 4.9 single silanols per nm²", "r²SCAN+rVV10": 0.88, "HSE06-D3(BJ)": 0.68, "rev-vdW-DF2": 0.95, "RPBE": 1.72, "ωB97M-V": 0.52}, {"member": "β-Si₃N₄(0001) with 6.0 NH₂ and 6.0 NH per nm²", "note": "Its own record lists a doubt.", "r²SCAN+rVV10": 0.67, "HSE06-D3(BJ)": 0.58, "rev-vdW-DF2": 0.74, "RPBE": 1.56}], "agreement": {"margin": 0.03, "all methods but RPBE": {"on_each_member's_sign": {"agree": 3, "disagree": 1}, "on_each_pair's_order": {"agree": 5, "disagree": 0, "too_close_to_tell": 1}}, "all methods": {"on_each_member's_sign": {"agree": 3, "disagree": 1}, "on_each_pair's_order": {"agree": 3, "disagree": 2, "too_close_to_tell": 1}}, "HSE06-D3(BJ) against r²SCAN+rVV10": {"on_each_member's_sign": {"agree": 3, "disagree": 0, "too_close_to_tell": 1}, "on_each_pair's_order": {"agree": 6, "disagree": 0}, "mean_difference": -0.16, "mean_absolute_difference_as_percent_of_the_mean_size": 24.2, "mean_absolute_difference_in_changes_between_members_as_percent_of_their_mean_size": 13.8}, "rev-vdW-DF2 against r²SCAN+rVV10": {"on_each_member's_sign": {"agree": 4, "disagree": 0}, "on_each_pair's_order": {"agree": 5, "disagree": 0, "too_close_to_tell": 1}, "mean_difference": 0.115, "mean_absolute_difference_as_percent_of_the_mean_size": 17.4, "mean_absolute_difference_in_changes_between_members_as_percent_of_their_mean_size": 26.8}, "ωB97M-V against r²SCAN+rVV10": {"on_each_member's_sign": {"agree": 2, "disagree": 1}, "on_each_pair's_order": {"agree": 3, "disagree": 0}, "mean_difference": -0.297, "mean_absolute_difference_as_percent_of_the_mean_size": 45.2, "mean_absolute_difference_in_changes_between_members_as_percent_of_their_mean_size": 17.3}, "RPBE against r²SCAN+rVV10": {"on_each_member's_sign": {"agree": 4, "disagree": 0}, "on_each_pair's_order": {"agree": 4, "disagree": 2}, "mean_difference": 1.08, "mean_absolute_difference_as_percent_of_the_mean_size": 164.4, "mean_absolute_difference_in_changes_between_members_as_percent_of_their_mean_size": 100.0}}}, {"quantity": "the adsorption energy, in eV", "methods_and_checks": ["Plane-wave PAW DFT on slabs in the DFT code, with no zero-point terms. A learned potential proposed the structures, r²SCAN+rVV10 converged them, and any other method is a single point on those. This sort of step hasn't been checked against measurements. Where 17 of our saddles' energies from the gas were set against experiments, mostly for small molecules on silicon and metals, r²SCAN+rVV10 was off by 0.38 eV on average (70% of their mean size), and too low in 16. On the same structures the error was 0.30 eV (55%) in rev-vdW-DF2, 0.28 eV (51%) in RPBE. RPBE has no dispersion term, so can put a state that dispersion binds, as it does a large adsorbed molecule, far too high. The methods' agreement is therefore also counted without it."], "members": [{"member": "hydroxylated monoclinic HfO₂(-111), with 2.3 terminal OH and 2.3 bridging OH per nm²", "note": "Its own record lists a doubt. ", "r²SCAN+rVV10": -0.85, "HSE06-D3(BJ)": -0.78, "rev-vdW-DF2": -0.57, "RPBE": 0.5, "ωB97M-V": -0.81}, {"member": "hydroxylated α-Al₂O₃(0001), with 15.3 bridging OH per nm²", "r²SCAN+rVV10": -0.51, "HSE06-D3(BJ)": -0.56, "rev-vdW-DF2": -0.38, "RPBE": 0.34, "ωB97M-V": -0.52}, {"member": "α-cristobalite SiO₂(101) with 4.9 single silanols per nm²", "r²SCAN+rVV10": -0.51, "HSE06-D3(BJ)": -0.51, "rev-vdW-DF2": -0.39, "RPBE": 0.28, "ωB97M-V": -0.51}, {"member": "β-Si₃N₄(0001) with 6.0 NH₂ and 6.0 NH per nm²", "note": "Its own record lists a doubt.", "r²SCAN+rVV10": -0.43, "HSE06-D3(BJ)": -0.44, "rev-vdW-DF2": -0.33, "RPBE": 0.25}], "agreement": {"margin": 0.03, "all methods but RPBE": {"on_each_member's_sign": {"agree": 4, "disagree": 0}, "on_each_pair's_order": {"agree": 5, "disagree": 0, "too_close_to_tell": 1}}, "all methods": {"on_each_member's_sign": {"agree": 0, "disagree": 4}, "on_each_pair's_order": {"agree": 0, "disagree": 5, "too_close_to_tell": 1}}, "HSE06-D3(BJ) against r²SCAN+rVV10": {"on_each_member's_sign": {"agree": 4, "disagree": 0}, "on_each_pair's_order": {"agree": 5, "disagree": 0, "too_close_to_tell": 1}, "mean_difference": 0.0025, "mean_absolute_difference_as_percent_of_the_mean_size": 5.7, "mean_absolute_difference_in_changes_between_members_as_percent_of_their_mean_size": 29.4}, "rev-vdW-DF2 against r²SCAN+rVV10": {"on_each_member's_sign": {"agree": 4, "disagree": 0}, "on_each_pair's_order": {"agree": 5, "disagree": 0, "too_close_to_tell": 1}, "mean_difference": 0.158, "mean_absolute_difference_as_percent_of_the_mean_size": 27.4, "mean_absolute_difference_in_changes_between_members_as_percent_of_their_mean_size": 43.7}, "ωB97M-V against r²SCAN+rVV10": {"on_each_member's_sign": {"agree": 3, "disagree": 0}, "on_each_pair's_order": {"agree": 2, "disagree": 0, "too_close_to_tell": 1}, "mean_difference": 0.01, "mean_absolute_difference_as_percent_of_the_mean_size": 2.7, "mean_absolute_difference_in_changes_between_members_as_percent_of_their_mean_size": 14.7}, "RPBE against r²SCAN+rVV10": {"on_each_member's_sign": {"agree": 0, "disagree": 4}, "on_each_pair's_order": {"agree": 0, "disagree": 4, "too_close_to_tell": 2}, "mean_difference": 0.917, "mean_absolute_difference_as_percent_of_the_mean_size": 159.6, "mean_absolute_difference_in_changes_between_members_as_percent_of_their_mean_size": 164.3}}}, {"quantity": "the reaction energy, in eV", "methods_and_checks": ["Plane-wave PAW DFT on slabs in the DFT code, with no zero-point terms. A learned potential proposed the structures, r²SCAN+rVV10 converged them, and any other method is a single point on those. This sort of step hasn't been checked against measurements. Where 17 of our saddles' energies from the gas were set against experiments, mostly for small molecules on silicon and metals, r²SCAN+rVV10 was off by 0.38 eV on average (70% of their mean size), and too low in 16. On the same structures the error was 0.30 eV (55%) in rev-vdW-DF2, 0.28 eV (51%) in RPBE. RPBE has no dispersion term, so can put a state that dispersion binds, as it does a large adsorbed molecule, far too high. The methods' agreement is therefore also counted without it."], "members": [{"member": "hydroxylated monoclinic HfO₂(-111), with 2.3 terminal OH and 2.3 bridging OH per nm²", "note": "Its own record lists a doubt. ", "r²SCAN+rVV10": 0.31, "HSE06-D3(BJ)": 0.06, "rev-vdW-DF2": 0.51, "RPBE": 1.36, "ωB97M-V": -0.09}, {"member": "hydroxylated α-Al₂O₃(0001), with 15.3 bridging OH per nm²", "r²SCAN+rVV10": 0.45, "HSE06-D3(BJ)": 0.2, "rev-vdW-DF2": 0.52, "RPBE": 1.24, "ωB97M-V": 0.05}, {"member": "α-cristobalite SiO₂(101) with 4.9 single silanols per nm²", "r²SCAN+rVV10": 0.86, "HSE06-D3(BJ)": 0.57, "rev-vdW-DF2": 0.91, "RPBE": 1.37, "ωB97M-V": 0.35}, {"member": "β-Si₃N₄(0001) with 6.0 NH₂ and 6.0 NH per nm²", "note": "Its own record lists a doubt.", "r²SCAN+rVV10": 0.3, "HSE06-D3(BJ)": 0.07, "rev-vdW-DF2": 0.35, "RPBE": 0.87}], "agreement": {"margin": 0.03, "all methods but RPBE": {"on_each_member's_sign": {"agree": 3, "disagree": 1}, "on_each_pair's_order": {"agree": 4, "disagree": 0, "too_close_to_tell": 2}}, "all methods": {"on_each_member's_sign": {"agree": 3, "disagree": 1}, "on_each_pair's_order": {"agree": 3, "disagree": 1, "too_close_to_tell": 2}}, "HSE06-D3(BJ) against r²SCAN+rVV10": {"on_each_member's_sign": {"agree": 4, "disagree": 0}, "on_each_pair's_order": {"agree": 5, "disagree": 0, "too_close_to_tell": 1}, "mean_difference": -0.255, "mean_absolute_difference_as_percent_of_the_mean_size": 53.1, "mean_absolute_difference_in_changes_between_members_as_percent_of_their_mean_size": 9.9}, "rev-vdW-DF2 against r²SCAN+rVV10": {"on_each_member's_sign": {"agree": 4, "disagree": 0}, "on_each_pair's_order": {"agree": 4, "disagree": 0, "too_close_to_tell": 2}, "mean_difference": 0.0925, "mean_absolute_difference_as_percent_of_the_mean_size": 19.3, "mean_absolute_difference_in_changes_between_members_as_percent_of_their_mean_size": 25.8}, "ωB97M-V against r²SCAN+rVV10": {"on_each_member's_sign": {"agree": 2, "disagree": 1}, "on_each_pair's_order": {"agree": 3, "disagree": 0}, "mean_difference": -0.437, "mean_absolute_difference_as_percent_of_the_mean_size": 80.9, "mean_absolute_difference_in_changes_between_members_as_percent_of_their_mean_size": 20.0}, "RPBE against r²SCAN+rVV10": {"on_each_member's_sign": {"agree": 4, "disagree": 0}, "on_each_pair's_order": {"agree": 3, "disagree": 1, "too_close_to_tell": 2}, "mean_difference": 0.73, "mean_absolute_difference_as_percent_of_the_mean_size": 152.1, "mean_absolute_difference_in_changes_between_members_as_percent_of_their_mean_size": 101.1}}}]}